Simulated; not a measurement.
{"formula": "In3GaO6", "space_group": "R-3", "property": "point defect", "of": {"defect": "Cl on O's site", "site": ["O", "18f", 0.0241, 0.2036, 0.4026]}, "method": {"name": "HSE06 supercell at one k-point, with the atoms held where r²SCAN left them after a search in PBEsol, and corrected for its size", "program": "VASP 6.6.1, with our DFT code for the band gap and the permittivities, and pydefect 0.10.1 for the correction", "known_error": "Twenty donors' levels were 0.13 eV from measured ones on average, but the eight deeper than 0.1 eV were 0.3 off and the worst 1.2."}, "notes": ["Charges from +1 to −1 were calculated, in a supercell of 80 atoms whose images lie 10.6 Å apart. There, at one mean-value k-point, away from Γ, VASP relaxed nine defect structures with PBEsol, and then, with r²SCAN, the best at each charge that the defect held. A relaxation stops, often at its first step in the second functional, once it is predicted to gain under 4 meV more in the first or 8 meV in the second, and that gain is counted. One that runs out of steps may have up to 50 meV left. The size correction (after Kumagai and Oba) uses a static permittivity of 10.4 to 11.8 by axis. Of two sites it is on the one that is lowest at a charge of +1, by 0.95 eV in PBEsol. Its other charges were started only there, and on another site its levels may differ.", "Only the nearest neighbours are listed, so longer bonds may be left out.", "The remaining notes are on the crystal's structure and ground state.", "The gap of an oxide of Zn, Cd, In or tetravalent Sn in r²SCAN is often half the real one."], "caution": "Some of these results are doubtful; see the notes after them.", "structure": {"cell": {"a": 8.94, "c": 10.578}, "sites": [["In", "18f", 0.0426, 0.2667, 0.2067], ["Ga", "3a", 0, 0, 0], ["Ga", "3b", 0, 0, 0.5], ["O", "18f", 0.0241, 0.2036, 0.4026], ["O", "18f", 0.0268, 0.185, 0.883]], "relaxed_in": "r²SCAN", "starting_structure": "a calculated one from the Alexandria database"}, "values": {"host_band_gap_eV": 3.0, "stable_charges": [1, 0], "transition_levels": [{"charges": "+1/0", "above_valence_band_eV": 2.97, "below_conduction_band_eV": 0.02, "kind": "shallow donor"}]}, "ground_state": {"method": "r²SCAN", "program": "our DFT code", "energy_above_hull_meV_per_atom": 20, "magnetic_order": "none"}, "notes_on_the_results": {"notes": ["VASP then ran HSE06 on two of the defect's structures and on the perfect cell, with the atoms held. Those are the states that were stable in r²SCAN or might become so, and the hybrid hasn't tested any other charge. The valence-band top is the perfect cell's highest level, moved by r²SCAN's step from its k-point to the true top, and the gap of 3.0 eV is HSE06's by our DFT code.", "As the Fermi level rises through the gap, the defect's charge goes from +1 to 0. (+1/0) is shallow: no deeper state of its electron was found, and a hydrogen-like model with a calculated band mass of 0.22 free-electron masses binds it by roughly 0.023 eV. No negative state was found to be stable in the gap.", "Counting from the valence-band top, the study from r²SCAN's energies, in the same gap, has (+1/0) shallow, about 0.023 eV from the conduction-band bottom by a hydrogen-like model.", "At a charge of +1, it has 1 Ga at 2.38 Å, 3 In at 2.44 to 2.67 Å and 2 O at 2.77 to 2.86 Å, where O had 1 Ga at 2.01 Å, 3 In at 2.13 to 2.25 Å and 2 O at 2.68 to 2.98 Å, and lies 0.4 Å off the site.", "In HSE06 some of the charge is in a band at a charge of 0, so that state is left out.", "At a charge of −1 the extra electrons spread widely from each of the search's usual starting structures that settled in PBEsol, whose conduction band lies too low. So four distorted starting structures were relaxed again at a k-point where that band lies 1.37 eV higher. None gave a settled structure with those electrons localised in the gap. A DX centre isn't ruled out.", "These further numbers aren't settled. A state at a charge of 0 isn't counted, since some of the charge is in a band. If it is counted, then by HSE06's own states, at +1 and 0, (+1/0) lies 0.63 eV inside the conduction band. The energy of so spread an electron depends on the cell. At its one k-point, the perfect crystal's lowest empty level lies 0.91 eV above the conduction-band bottom, and the electron gains up to 0.13 eV by exchange with itself.", "A shallow level's depth isn't the hybrid's own, since the model takes its mass and permittivity from the study in r²SCAN. HSE06 often makes so wide a gap too narrow, by a few tenths of an eV or, in the widest, by over 2 eV, so levels may lie further from one edge or both than is given, and one just inside the true gap may be missed."]}, "run_times": {"this_property": ["Our DFT code, r²SCAN single point (20 atoms, 54 k-points): 14 s on 4 vCPUs (Intel Xeon).", "Our DFT code, HSE06 single point with band energies (20 atoms, 54 k-points, bands at 2 k-points): 84 s on 16 vCPUs (AMD EPYC).", "Our DFT code, r²SCAN single point with band energies (20 atoms, 81 k-points, bands at 4 k-points): 14 s on 4 vCPUs (AMD EPYC).", "Our DFT code, r²SCAN DFPT Γ-point phonons, permittivity and Born charges with their ground state (20 atoms, 54 k-points, further k-points of its own for the field's response): 79 s on 16 vCPUs (AMD EPYC).", "pydefect, finite-size charge corrections, 9 runs: 2 to 3 s each on 4 vCPUs, summing to 23 s.", "Its runs, timed or not, include those on the perfect crystal, and the semilocal search for the defect's structures."]}}